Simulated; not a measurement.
{"material": "amorphous B₆₆K₁₈Si₁₆ oxide", "nominal_atomic_percent": {"B": 27.5, "K": 7.5, "O": 58.33, "Si": 6.67}, "how_its_cells_were_made": "The learned potential PET-MAD-S 1.6 cooled 6 melts of about 100 atoms (starting temperature 3000 to 3400 K) at 83 to 93 K/ps, with its pressure corrected to DFT's, to 45% of their starting temperature, and then to 300 K in a few ps. VASP, in r²SCAN+rVV10 without spin, then relaxed each glass's atoms and volume at 0 K. Springs kept the hot anions from pairing. So fast a quench leaves more disorder than a real glass has, and the composition may really crystallise or unmix.", "caution": "Some of these results are doubtful; see the notes after them.", "cell": "Number 4 of 6. One cell's values scatter about the glass's.", "atoms_in_the_cell": {"B": 27, "K": 7, "O": 58, "Si": 7}, "structure": {"method": "A learned potential's quench, last relaxed in r²SCAN+rVV10 by our DFT code.", "cubic_cell_side_angstrom": 10.921, "positions_angstrom": {"B": [[5.57, 10.26, 7.21], [3.47, 7.55, 10.22], [4.61, 1.21, 8.6], [8.4, 8.74, 10.28], [3.1, 0.85, 5.51], [0.46, 3.4, 7.25], [10.18, 8.03, 0.92], [6.95, 3.14, 7.5], [3.72, 0.13, 3.41], [10.39, 1.57, 4.18], [5.86, 10.5, 4.61], [3.57, 3.45, 10.72], [3.17, 3.89, 3.93], [5.61, 3.11, 9.46], [0.67, 6.09, 1.63], [2.29, 1.67, 7.72], [3.04, 2.24, 1.98], [5.99, 6.52, 6.11], [9.13, 2.41, 7.82], [9.78, 9.44, 6.87], [4.91, 6.85, 4.03], [7.57, 8.42, 4.23], [1.07, 0.6, 9.93], [5.39, 4.68, 4.6], [10.38, 10.9, 5.03], [5.46, 8.78, 10.37], [0.58, 5.72, 7.37]], "K": [[0.23, 7.32, 4.43], [5.83, 0.82, 1.28], [8.67, 4.7, 4.89], [10.7, 3.34, 10.71], [3.73, 4.62, 7.42], [6.68, 6.66, 1.36], [2.4, 9.03, 7.45]], "O": [[8.28, 3.23, 7.12], [2.82, 0.01, 4.47], [8.59, 1.34, 8.52], [8.86, 8.45, 6.9], [10.5, 7.09, 1.84], [5.22, 10.25, 5.92], [3.66, 2.44, 0.66], [4.95, 10.42, 3.51], [2.47, 8.59, 10.17], [1.71, 2.93, 7.23], [2.37, 8.98, 1.83], [0.1, 4.6, 6.62], [1.55, 1.01, 8.78], [0.11, 8.95, 0.38], [3.96, 4.56, 4.83], [6.49, 0.89, 4.64], [6.69, 7.02, 7.17], [8.54, 10.08, 10.05], [6.7, 9.65, 7.7], [2.39, 4.06, 10.38], [1.79, 3.97, 4.13], [10.6, 0.72, 10.14], [4.73, 8.12, 9.55], [1.87, 6.44, 2.4], [7.03, 9.55, 4.38], [5.55, 5.73, 3.57], [3.06, 6.43, 9.42], [10.43, 2.78, 3.6], [10.44, 2.68, 7.97], [5.2, 7.32, 5.31], [1.57, 2.49, 1.93], [3.85, 7.15, 0.67], [6.04, 5.19, 5.88], [0.83, 5.25, 8.7], [10.37, 9.7, 5.63], [2.35, 0.72, 6.62], [4.73, 10.84, 8.15], [7.86, 7.92, 9.31], [3.68, 3.21, 2.88], [6.06, 3.44, 4.31], [8.14, 7.33, 4.04], [6.59, 3.71, 8.7], [10.15, 10.19, 7.95], [6.17, 9.29, 0.32], [6.04, 2.47, 6.77], [9.99, 1.25, 5.49], [4.74, 3.92, 10.1], [4.06, 7.59, 3.28], [0.92, 6.05, 0.2], [4.07, 1.83, 5.34], [3.6, 2.04, 8.28], [1.78, 0.02, 0.02], [0.79, 6.92, 6.92], [10.73, 0.29, 3.71], [8.85, 8.1, 0.49], [3.43, 0.88, 2.33], [0.15, 4.79, 2.14], [5.57, 1.73, 9.47]], "Si": [[5.66, 2.14, 5.2], [1.83, 5.53, 9.93], [7.49, 8.26, 7.76], [3.04, 7.5, 2.03], [9.47, 0.12, 9.16], [1.68, 9.38, 0.41], [0.83, 3.54, 2.9]]}}, "density": {"method": "The volume that VASP's r²SCAN+rVV10 gave after the learned potential's quench.", "known_error": "It was 4% from the measured density (root mean square) in 45 oxide glasses and dense films.", "g_per_cm3": 2.15}, "thermal_conductivity": {"method": "Calculated by the harmonic theory of Allen and Feldman, in r²SCAN+rVV10 without spin, by our plane-wave PAW DFT code. That relaxed the cell's atoms again at its volume, to 0.003 eV/Å, and found its force constants by perturbation theory, at 500 eV and Γ. They were interpolated to 4×4×4 wavevectors, with the long-ranged forces of the Born charges. A mode's diffusivity sums its couplings to the others by the heat flux, and we gave that sum's delta function a Gaussian's standard deviation of 1.8 meV, which is four spacings of the lower half of the modes. The modes have Bose–Einstein statistics, and the structure is frozen at every temperature. Anharmonicity, the long free paths of sound waves, any electrons' heat and a film's interfaces are left out.", "known_error": "It usually reads low, and it failed its check on films. For about 55 bulk oxide glasses at room temperature, it gave a median 0.8 of the measured value, and 0.65 to 1.1 for eight in ten. About a quarter of those were measured as diffusivities, which we multiplied by our own heat capacities. For 19 oxide and nitride films the median was 0.8 too, but that range was 0.5 to 1.6, and it predicted the changes between one laboratory's films no better than assuming none. In–Zn and In–Ga–Zn oxides read 0.45 to 0.75, and no oxide of Hf or Zr could be checked. Other temperatures are nearly unchecked, and the cold values can be much lower still, as Si₃N₄'s was at 100 K.", "at_300_k_w_per_m_k": 0.553, "along_x_y_and_z_at_300_k_w_per_m_k": [0.499, 0.567, 0.594], "by_temperature_w_per_m_k": {"100 K": 0.303, "150 K": 0.391, "200 K": 0.457, "250 K": 0.51, "300 K": 0.553, "400 K": 0.62, "500 K": 0.667, "600 K": 0.701}}, "dielectric_response": {"method": "Perturbation theory in r²SCAN+rVV10 by our DFT code, on a shifted 2×2×2 mesh, with the ions' part from the harmonic modes at Γ. One soft mode can dominate that part in a cell.", "known_error": "These weren't themselves checked against measurements. In 356 oxide cells both constants were a median 2% above those of a method in VASP, whose static constant erred by about 25% against measured oxides. That one was 1.6 to 1.8 times too high for five of nine films with much La or Zr, and only 0.4 to 0.6 of the four highest measured constants, those of Nb₂O₅, SrTa₂O₆, LaLuO₃ and a bismuth borate.", "electronic_dielectric_constant": 2.21, "static_dielectric_constant": 5.16, "mean_born_charges_e": {"B": 2.17, "K": 1.2, "O": -1.53, "Si": 3.13}}, "notes_on_the_results": {"caution": ["In this cell, as last relaxed in r²SCAN+rVV10 by our DFT code, boron has only two neighbours within 2 Å at 2 of 27 sites. The learned potential's fast quench often leaves such atoms, which a real glass needn't have. In r²SCAN+rVV10, cells with them typically have a harmonic mode at 1,800 to 2,100 cm⁻¹, which cells without them lack."]}, "run_times": ["r²SCAN+rVV10 relaxation, perturbation theory with a field and Allen–Feldman sums in our DFT code (99 atoms): 435 s on 16 vCPUs (AMD EPYC)."]}